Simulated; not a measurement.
{"formula": "Ba2MgUTe5", "space_group": "Cmc2_1", "property": "magnetic ground state among collinear orders", "method": {"name": "r²SCAN+rVV10", "program": "dft", "known_error": "On compounds of Ce, Yb and the actinides in our tests, it told rightly whether a magnet has a net moment or is an antiferromagnet in 29 of 41, and gave moments to 30 of 43 that have no magnetic order. Its competing phases and elements may have used any of our builds. Put on one zero, their energies agreed within 0.13 meV per atom in nine of ten, but about one magnetic run in fifty ended in another state."}, "notes": ["The moments are spins alone, and a site's is that within a sphere whose radius is about 0.4 of its atom's shortest bond.", "A label such as Te1 counts that element's sites, in the structure's order.", "The values with spin–orbit coupling rest on a further run, with no atom moved and the spins started along c. All the others leave it out. A small change in an actinide's spin doesn't show that the coupling matters little.", "A partly filled 5f shell has several states in r²SCAN, and a calculation can end in one that is up to 0.1 eV per atom above the lowest, with another gap and another ranking of the magnetic orders.", "The moments on uranium are the spins alone, without the orbital moment, which opposes the spin and is usually as large or larger. The real moments on uranium, and their order, may be quite different, or they may vanish."], "caution": "Some of these results are doubtful; see the notes after them.", "values": {"magnetic_order": "antiferromagnetic", "kind_of_order_is_decided_in_this_method": true, "net_moment_μB_per_formula_unit": 0.0, "site_moments_μB": {"U": [2.18, -2.18], "Te1": [0.05, -0.05], "Te2": [0.06, -0.06], "Te3": [0.04, -0.04], "Te4": [0.06, -0.06]}, "with_spin_orbit": {"sizes_of_spin_moments_μB": {"U": 2.02}}, "without_it_on_the_same_k_points": {"sizes_of_spin_moments_μB": {"U": 2.18}}, "list_of_orders": [{"order": "the ground state's order (spins opposed in none of the U–U pairs at 4.64 Å, none at 7.64 Å and all at 10.17 Å)", "energy_meV_per_magnetic_atom": -2.6}, {"order": "spins opposed in none of the U–U pairs at 4.64 Å, half at 7.64 Å and none at 10.17 Å", "energy_meV_per_magnetic_atom": -0.4}, {"order": "parallel spins", "energy_meV_per_magnetic_atom": 0}, {"order": "spins opposed in all of the U–U pairs at 4.64 Å, half at 7.64 Å and half at 10.17 Å", "energy_meV_per_magnetic_atom": 1.4}]}, "structure": {"cell": {"a": 4.642, "b": 19.809, "c": 14.148}, "sites": [["Ba", "4a", 0, 0.1116, 0], ["Ba", "4a", 0, 0.1256, 0.3735], ["Mg", "4a", 0, 0.4441, 0.2464], ["U", "4a", 0, 0.2062, 0.6713], ["Te", "4a", 0, 0.0537, 0.6378], ["Te", "4a", 0, 0.2896, 0.0276], ["Te", "4a", 0, 0.3065, 0.32], ["Te", "4a", 0, 0.3575, 0.6839], ["Te", "4a", 0, 0.4969, 0.9186]], "relaxed_in": "r²SCAN+rVV10", "starting_structure": "a calculated one from the Alexandria database"}, "ground_state": {"method": "r²SCAN+rVV10", "program": "dft", "energy_above_hull_meV_per_atom": 12}, "notes_on_the_results": {"notes": ["By their coarse meshes of k-points, the list's energies can be several meV off.", "Spins are parallel out to 10.08 Å, and opposed in all of the U–U pairs at 10.17 Å and in all at 10.81 Å. The spins form alternating (012) layers, 3.3 Å apart.", "This is the lowest state found from eight collinear starts. The list's distances and energies, per U, are from rougher runs with fewer k-points, on the structure relaxed from parallel spins. With the full k-points, and relaxed only where that promised a gain, this state lies 2.6 meV per U below parallel spins. Relaxing this order promised next to no gain, so its structure is the one to which the parallel start relaxed. The list leaves out further states, from +3.7 up.", "The ground state's band edges weren't searched for again with spin–orbit coupling, so its gap with that may be too wide.", "In r²SCAN+rVV10, a gap as narrow as this crystal's is often half the real one, or less."]}}